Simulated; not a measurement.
{"material": "amorphous Si₀.₈Tm₀.₂O₁.₉ on 4H-SiC", "family": "amorphous insulators on GaN and silicon carbide", "design": {"channel": "4H-SiC", "host": "Si", "guest": "Tm", "share": 0.2, "nitrogen": 0}, "what": "one periodic stack of amorphous Si₀.₈Tm₀.₂O₁.₉ and 4H-SiC(0001), with two interfaces", "formula": "Tm8C120H24O88Si152", "method": "Quenched from the melt with the learned potential PET-MAD, and partly relaxed in r²SCAN (our DFT code) with the channel's inner planes held. The barriers use this stack's line-up, HSE06 edges for the channel, and dielectric-dependent PBE0 edges for the vibrating glass. The channel is two mirrored halves, whose backs are capped with hydrogen and face each other across a gap.", "check_against_measurements": {"summary": "Barriers for holes were compared with 18 photoemission values from three groups, mostly of simple oxides on GaN. A change of insulator within one group's values was 0.63 eV off, against 1.03 eV for predicting no change, but among the metal oxides alone it was hardly better than predicting no change. Barriers for electrons failed the same check (1.6 eV off, no better than no change), and oxynitrides, the interface's own dipole and the other properties are unchecked.", "properties": {"barrier for holes": {"bar": "missed, with an error in a change of 0.63 eV, where 0.5 was allowed and predicting no change gives 1.03", "least_change_taken_as_resolved": "0.65 eV"}}, "failed": {"barrier for electrons": "an error in a change of 1.63 eV, against a bar of 0.50 and 1.60 for predicting no change"}}, "known_limit": "Against 12 measured cases on GaN and SiC, ten of this method's conduction edges were within about 0.8 eV, as often high as low. MgO's was about 3 eV too low, and that of an oxide of Al and Ti 1.5 eV too high. So a change in the barrier for electrons between insulators was no better than predicting none. Where our DFT code holds a lanthanide's 4f shell in the core, it uses pslibrary's PAW files with an added f projector. That projector was set by agreement with VASP, so a repeat in VASP isn't wholly independent.", "caveats": ["The learned potential treated Tm as Lu. DFT has Tm with its 4f shell in the core, so the edges leave out any 4f levels.", "By our own rule, a cell is partly crystallised if its cations' strongest Bragg peak is over half a perfect crystal's. Glassy ones have 0.15 to 0.4 of it, and some lie between.", "The hybrid's gaps of these glasses can miss those of real films by about 2 eV either way. Silica's is 9.9 eV against a measured 8.9 (Afanas'ev and Stesmans, 2000), and MgO's barriers on GaN are 2.3 eV for holes and 0.1 for electrons, against a measured 1.2 and 2.8 (Supardan and colleagues, 2019)."], "against_photoemission": "This very pair wasn't compared. In the check's SiO₂ on 4H-SiC, the insulator's conduction edge over the channel's valence edge is 0.13 eV above one group's measured value, and the barrier for holes is 0.88 eV above one group's measured value. This design may miss by another amount.", "quench_ps": 13.8, "partly_crystallised": false, "strongest_bragg_peak_of_the_cations": 0.24, "barriers_ev": {"electrons": 2.366, "holes": 2.906}, "r2scan_gap_at_one_k_point_ev": 2.671, "largest_force_left_ev_angstrom": 0.05, "structure_from_learned_potential": {"lattice_angstrom": [[9.228, 5.328, 0.0], [-9.228, 5.328, 0.0], [0.0, 0.0, 46.294]], "sites_fractional": [["Si", 0.9996, 0.5047, 0.5946], ["Si", 0.1632, 0.8312, 0.5945], ["Si", 0.9979, 0.0058, 0.5916], ["Si", 0.1656, 0.3324, 0.5926], ["Si", 0.3451, 0.6741, 0.5925], ["Si", 0.3312, 0.1668, 0.5928], ["Si", 0.5006, 0.4954, 0.5925], ["Si", 0.6695, 0.8366, 0.587], ["Si", 0.4983, 0.0036, 0.59], ["Si", 0.6624, 0.3292, 0.5923], ["Si", 0.8251, 0.6673, 0.5939], ["Si", 0.8246, 0.1653, 0.5917], ["C", 0.17, 0.6679, 0.5805], ["C", 0.3274, 0.9973, 0.5793], ["C", 0.166, 0.1682, 0.5781], ["C", 0.3333, 0.5004, 0.58], ["C", 0.5014, 0.8381, 0.5765], ["C", 0.4982, 0.3305, 0.5778], ["C", 0.6635, 0.6644, 0.5774], ["C", 0.8351, 0.0057, 0.5768], ["C", 0.6644, 0.1675, 0.5768], ["C", 0.8319, 0.502, 0.5804], ["C", 0.9967, 0.834, 0.5808], ["C", 0.997, 0.3349, 0.5807], ["Si", 0.1674, 0.6669, 0.5385], ["Si", 0.3316, 0.9993, 0.538], ["Si", 0.1669, 0.1671, 0.5376], ["Si", 0.3332, 0.4998, 0.5382], ["Si", 0.4995, 0.834, 0.5366], ["Si", 0.4996, 0.3327, 0.5376], ["Si", 0.6663, 0.6651, 0.5371], ["Si", 0.8343, 0.0018, 0.5367], ["Si", 0.6663, 0.167, 0.5369], ["Si", 0.833, 0.5006, 0.5386], ["Si", 0.9995, 0.8333, 0.5385], ["Si", 0.9993, 0.3339, 0.5384], ["C", 0.1667, 0.5, 0.5241], ["C", 0.3333, 0.8333, 0.5241], ["C", 0.1667, 1.0, 0.5241], ["C", 0.3333, 0.3333, 0.5241], ["C", 0.5, 0.6667, 0.5241], ["C", 0.5, 0.1667, 0.5241], ["C", 0.6667, 0.5, 0.5241], ["C", 0.8333, 0.8333, 0.5241], ["C", 0.6667, 1.0, 0.5241], ["C", 0.8333, 0.3333, 0.5241], ["C", 0.0, 0.6667, 0.5241], ["C", 0.0, 0.1667, 0.5241], ["Si", 0.1667, 0.5, 0.4832], ["Si", 0.3333, 0.8333, 0.4832], ["Si", 0.1667, 1.0, 0.4832], ["Si", 0.3333, 0.3333, 0.4832], ["Si", 0.5, 0.6667, 0.4832], ["Si", 0.5, 0.1667, 0.4832], ["Si", 0.6667, 0.5, 0.4832], ["Si", 0.8333, 0.8333, 0.4832], ["Si", 0.6667, 1.0, 0.4832], ["Si", 0.8333, 0.3333, 0.4832], ["Si", 0.0, 0.6667, 0.4832], ["Si", 0.0, 0.1667, 0.4832], ["C", 0.1667, 0.6667, 0.4696], ["C", 0.3333, 0.0, 0.4696], ["C", 0.1667, 0.1667, 0.4696], ["C", 0.3333, 0.5, 0.4696], ["C", 0.5, 0.8333, 0.4696], ["C", 0.5, 0.3333, 0.4696], ["C", 0.6667, 0.6667, 0.4696], ["C", 0.8333, 0.0, 0.4696], ["C", 0.6667, 0.1667, 0.4696], ["C", 0.8333, 0.5, 0.4696], ["C", 0.0, 0.8333, 0.4696], ["C", 0.0, 0.3333, 0.4696], ["Si", 0.1667, 0.6667, 0.4288], ["Si", 0.3333, 0.0, 0.4288], ["Si", 0.1667, 0.1667, 0.4288], ["Si", 0.3333, 0.5, 0.4288], ["Si", 0.5, 0.8333, 0.4288], ["Si", 0.5, 0.3333, 0.4288], ["Si", 0.6667, 0.6667, 0.4288], ["Si", 0.8333, 0.0, 0.4288], ["Si", 0.6667, 0.1667, 0.4288], ["Si", 0.8333, 0.5, 0.4288], ["Si", 0.0, 0.8333, 0.4288], ["Si", 0.0, 0.3333, 0.4288], ["C", 1.0, 0.5, 0.4153], ["C", 0.1667, 0.8333, 0.4153], ["C", 0.0, 0.0, 0.4153], ["C", 0.1667, 0.3333, 0.4153], ["C", 0.3333, 0.6667, 0.4153], ["C", 0.3333, 0.1667, 0.4153], ["C", 0.5, 0.5, 0.4153], ["C", 0.6667, 0.8333, 0.4153], ["C", 0.5, 1.0, 0.4153], ["C", 0.6667, 0.3333, 0.4153], ["C", 0.8333, 0.6667, 0.4153], ["C", 0.8333, 0.1667, 0.4153], ["Si", 1.0, 0.5, 0.3744], ["Si", 0.1667, 0.8333, 0.3744], ["Si", 0.0, 0.0, 0.3744], ["Si", 0.1667, 0.3333, 0.3744], ["Si", 0.3333, 0.6667, 0.3744], ["Si", 0.3333, 0.1667, 0.3744], ["Si", 0.5, 0.5, 0.3744], ["Si", 0.6667, 0.8333, 0.3744], ["Si", 0.5, 1.0, 0.3744], ["Si", 0.6667, 0.3333, 0.3744], ["Si", 0.8333, 0.6667, 0.3744], ["Si", 0.8333, 0.1667, 0.3744], ["C", 0.1667, 0.6667, 0.3608], ["C", 0.3333, 0.0, 0.3608], ["C", 0.1667, 0.1667, 0.3608], ["C", 0.3333, 0.5, 0.3608], ["C", 0.5, 0.8333, 0.3608], ["C", 0.5, 0.3333, 0.3608], ["C", 0.6667, 0.6667, 0.3608], ["C", 0.8333, 0.0, 0.3608], ["C", 0.6667, 0.1667, 0.3608], ["C", 0.8333, 0.5, 0.3608], ["C", 0.0, 0.8333, 0.3608], ["C", 0.0, 0.3333, 0.3608], ["H", 0.1667, 0.6667, 0.3377], ["H", 0.3333, 0.0, 0.3377], ["H", 0.1667, 0.1667, 0.3377], ["H", 0.3333, 0.5, 0.3377], ["H", 0.5, 0.8333, 0.3377], ["H", 0.5, 0.3333, 0.3377], ["H", 0.6667, 0.6667, 0.3377], ["H", 0.8333, 0.0, 0.3377], ["H", 0.6667, 0.1667, 0.3377], ["H", 0.8333, 0.5, 0.3377], ["H", 0.0, 0.8333, 0.3377], ["H", 0.0, 0.3333, 0.3377], ["Si", 0.0027, 0.5001, 0.0002], ["Si", 0.1624, 0.8364, 0.0011], ["Si", 0.9989, 0.0029, 0.0042], ["Si", 0.1529, 0.3236, 0.9998], ["Si", 0.3357, 0.6704, 0.9996], ["Si", 0.3294, 0.1688, 0.9998], ["Si", 0.4986, 0.5053, 0.9988], ["Si", 0.6653, 0.8374, 0.0029], ["Si", 0.4962, 0.0127, 0.9966], ["Si", 0.6832, 0.3457, 0.9955], ["Si", 0.8325, 0.6731, 0.0016], ["Si", 0.8345, 0.1677, 0.0001], ["C", 0.1681, 0.6701, 0.0124], ["C", 0.3311, 0.003, 0.0131], ["C", 0.1673, 0.1677, 0.0151], ["C", 0.3276, 0.4972, 0.0123], ["C", 0.498, 0.8427, 0.0131], ["C", 0.5055, 0.3377, 0.0096], ["C", 0.664, 0.6676, 0.0147], ["C", 0.8328, 0.0029, 0.0152], ["C", 0.6673, 0.1724, 0.0108], ["C", 0.8375, 0.5069, 0.0129], ["C", 0.9984, 0.8359, 0.0157], ["C", 0.9959, 0.334, 0.015], ["Si", 0.1672, 0.667, 0.0541], ["Si", 0.3334, 0.0004, 0.0542], ["Si", 0.1674, 0.1672, 0.0552], ["Si", 0.3321, 0.4992, 0.0537], ["Si", 0.4992, 0.8359, 0.0541], ["Si", 0.5019, 0.3345, 0.053], ["Si", 0.6658, 0.6662, 0.0549], ["Si", 0.8332, 0.0008, 0.0554], ["Si", 0.6664, 0.1679, 0.0532], ["Si", 0.8334, 0.5003, 0.0541], ["Si", 0.9998, 0.8336, 0.0556], ["Si", 0.9993, 0.3335, 0.0548], ["C", 0.1667, 0.5, 0.0679], ["C", 0.3333, 0.8333, 0.0679], ["C", 0.1667, 1.0, 0.0679], ["C", 0.3333, 0.3333, 0.0679], ["C", 0.5, 0.6667, 0.0679], ["C", 0.5, 0.1667, 0.0679], ["C", 0.6667, 0.5, 0.0679], ["C", 0.8333, 0.8333, 0.0679], ["C", 0.6667, 1.0, 0.0679], ["C", 0.8333, 0.3333, 0.0679], ["C", 0.0, 0.6667, 0.0679], ["C", 0.0, 0.1667, 0.0679], ["Si", 0.1667, 0.5, 0.1088], ["Si", 0.3333, 0.8333, 0.1088], ["Si", 0.1667, 1.0, 0.1088], ["Si", 0.3333, 0.3333, 0.1088], ["Si", 0.5, 0.6667, 0.1088], ["Si", 0.5, 0.1667, 0.1088], ["Si", 0.6667, 0.5, 0.1088], ["Si", 0.8333, 0.8333, 0.1088], ["Si", 0.6667, 1.0, 0.1088], ["Si", 0.8333, 0.3333, 0.1088], ["Si", 0.0, 0.6667, 0.1088], ["Si", 0.0, 0.1667, 0.1088], ["C", 0.1667, 0.6667, 0.1224], ["C", 0.3333, 0.0, 0.1224], ["C", 0.1667, 0.1667, 0.1224], ["C", 0.3333, 0.5, 0.1224], ["C", 0.5, 0.8333, 0.1224], ["C", 0.5, 0.3333, 0.1224], ["C", 0.6667, 0.6667, 0.1224], ["C", 0.8333, 0.0, 0.1224], ["C", 0.6667, 0.1667, 0.1224], ["C", 0.8333, 0.5, 0.1224], ["C", 0.0, 0.8333, 0.1224], ["C", 0.0, 0.3333, 0.1224], ["Si", 0.1667, 0.6667, 0.1632], ["Si", 0.3333, 0.0, 0.1632], ["Si", 0.1667, 0.1667, 0.1632], ["Si", 0.3333, 0.5, 0.1632], ["Si", 0.5, 0.8333, 0.1632], ["Si", 0.5, 0.3333, 0.1632], ["Si", 0.6667, 0.6667, 0.1632], ["Si", 0.8333, 0.0, 0.1632], ["Si", 0.6667, 0.1667, 0.1632], ["Si", 0.8333, 0.5, 0.1632], ["Si", 0.0, 0.8333, 0.1632], ["Si", 0.0, 0.3333, 0.1632], ["C", 1.0, 0.5, 0.1766], ["C", 0.1667, 0.8333, 0.1766], ["C", 0.0, 0.0, 0.1766], ["C", 0.1667, 0.3333, 0.1766], ["C", 0.3333, 0.6667, 0.1766], ["C", 0.3333, 0.1667, 0.1766], ["C", 0.5, 0.5, 0.1766], ["C", 0.6667, 0.8333, 0.1766], ["C", 0.5, 1.0, 0.1766], ["C", 0.6667, 0.3333, 0.1766], ["C", 0.8333, 0.6667, 0.1766], ["C", 0.8333, 0.1667, 0.1766], ["Si", 1.0, 0.5, 0.2176], ["Si", 0.1667, 0.8333, 0.2176], ["Si", 0.0, 0.0, 0.2176], ["Si", 0.1667, 0.3333, 0.2176], ["Si", 0.3333, 0.6667, 0.2176], ["Si", 0.3333, 0.1667, 0.2176], ["Si", 0.5, 0.5, 0.2176], ["Si", 0.6667, 0.8333, 0.2176], ["Si", 0.5, 1.0, 0.2176], ["Si", 0.6667, 0.3333, 0.2176], ["Si", 0.8333, 0.6667, 0.2176], ["Si", 0.8333, 0.1667, 0.2176], ["C", 0.1667, 0.6667, 0.2312], ["C", 0.3333, 0.0, 0.2312], ["C", 0.1667, 0.1667, 0.2312], ["C", 0.3333, 0.5, 0.2312], ["C", 0.5, 0.8333, 0.2312], ["C", 0.5, 0.3333, 0.2312], ["C", 0.6667, 0.6667, 0.2312], ["C", 0.8333, 0.0, 0.2312], ["C", 0.6667, 0.1667, 0.2312], ["C", 0.8333, 0.5, 0.2312], ["C", 0.0, 0.8333, 0.2312], ["C", 0.0, 0.3333, 0.2312], ["H", 0.1667, 0.6667, 0.2543], ["H", 0.3333, 0.0, 0.2543], ["H", 0.1667, 0.1667, 0.2543], ["H", 0.3333, 0.5, 0.2543], ["H", 0.5, 0.8333, 0.2543], ["H", 0.5, 0.3333, 0.2543], ["H", 0.6667, 0.6667, 0.2543], ["H", 0.8333, 0.0, 0.2543], ["H", 0.6667, 0.1667, 0.2543], ["H", 0.8333, 0.5, 0.2543], ["H", 0.0, 0.8333, 0.2543], ["H", 0.0, 0.3333, 0.2543], ["Si", 0.5139, 0.6892, 0.9524], ["Si", 0.1504, 0.2267, 0.8912], ["O", 0.0216, 0.5203, 0.874], ["O", 0.6178, 0.9418, 0.6634], ["O", 0.6069, 0.972, 0.8933], ["O", 0.6727, 0.7262, 0.7478], ["O", 0.0437, 0.2176, 0.7929], ["O", 0.9244, 0.7596, 0.7363], ["O", 0.2419, 0.6959, 0.9071], ["O", 0.817, 0.694, 0.791], ["Si", 0.4655, 0.1691, 0.8403], ["Si", 0.4837, 0.3566, 0.894], ["O", 0.0547, 0.2869, 0.8756], ["Tm", 0.3923, 0.8911, 0.8871], ["O", 0.3768, 0.0136, 0.8546], ["O", 0.971, 0.2094, 0.6723], ["Si", 0.1477, 0.8027, 0.7941], ["O", 0.3643, 0.6791, 0.9646], ["O", 0.8078, 0.6723, 0.6295], ["O", 0.509, 0.2918, 0.8649], ["O", 0.2215, 0.665, 0.6674], ["Si", 0.0371, 0.1604, 0.6993], ["O", 0.9859, 0.9885, 0.9674], ["O", 0.8095, 0.2738, 0.8567], ["O", 0.5968, 0.9664, 0.7829], ["O", 0.5795, 0.6848, 0.6649], ["O", 0.1465, 0.4699, 0.7713], ["Si", 0.3799, 0.1604, 0.7247], ["O", 0.258, 0.0092, 0.7135], ["O", 0.6535, 0.824, 0.9683], ["O", 0.8888, 0.955, 0.7717], ["Si", 0.0872, 0.667, 0.652], ["O", 0.5077, 0.5357, 0.7907], ["O", 0.3961, 0.7039, 0.6272], ["O", 0.9302, 0.0139, 0.7151], ["O", 0.8492, 0.7014, 0.9661], ["O", 0.1307, 0.1193, 0.6748], ["Si", 0.138, 0.9485, 0.8968], ["O", 0.8125, 0.3528, 0.7166], ["O", 0.7753, 0.4578, 0.8153], ["O", 0.1484, 0.8102, 0.6304], ["Si", 0.9916, 0.8416, 0.9532], ["O", 0.2961, 0.0037, 0.9154], ["O", 0.0353, 0.7072, 0.8198], ["O", 0.3191, 0.8689, 0.8014], ["O", 0.4488, 0.7606, 0.7035], ["Tm", 0.196, 0.1427, 0.7889], ["O", 0.549, 0.7376, 0.9198], ["O", 0.6328, 0.1785, 0.6755], ["Si", 0.433, 0.5711, 0.8183], ["O", 0.5127, 0.4854, 0.6271], ["O", 0.6816, 0.8445, 0.6216], ["O", 0.6512, 0.3023, 0.627], ["Si", 0.8604, 0.6328, 0.8192], ["O", 0.6776, 0.5106, 0.6772], ["O", 0.6119, 0.1991, 0.823], ["O", 0.1013, 0.2672, 0.9676], ["O", 0.0825, 0.1754, 0.9222], ["Tm", 0.82, 0.5482, 0.713], ["Si", 0.0615, 0.17, 0.6474], ["Si", 0.2035, 0.6214, 0.7551], ["O", 0.1402, 0.0763, 0.8777], ["O", 0.263, 0.4433, 0.819], ["Si", 0.8851, 0.4383, 0.9398], ["O", 0.8841, 0.3281, 0.9145], ["O", 0.1559, 0.3143, 0.6284], ["O", 0.1541, 0.2749, 0.7221], ["Si", 0.6637, 0.6448, 0.8677], ["O", 0.8379, 0.1483, 0.9653], ["O", 0.3129, 0.1577, 0.9644], ["Tm", 0.808, 0.0964, 0.7678], ["O", 0.323, 0.3415, 0.8935], ["O", 0.8227, 0.7931, 0.6815], ["O", 0.4981, 0.2669, 0.9219], ["O", 0.6119, 0.5262, 0.8942], ["O", 0.3286, 0.1692, 0.6275], ["O", 0.9899, 0.0284, 0.6269], ["O", 0.7166, 0.0714, 0.7225], ["Si", 0.7225, 0.6604, 0.6597], ["Si", 0.6481, 0.0968, 0.6464], ["O", 0.359, 0.2098, 0.7565], ["O", 0.7252, 0.8079, 0.8796], ["Si", 0.3208, 0.3907, 0.7122], ["Si", 0.4436, 0.8328, 0.7905], ["Si", 0.1062, 0.3852, 0.8019], ["O", 0.9907, 0.4056, 0.8199], ["O", 0.6465, 0.4694, 0.751], ["Si", 0.2943, 0.6328, 0.6946], ["O", 0.1175, 0.9294, 0.7861], ["O", 0.1114, 0.6943, 0.7664], ["Si", 0.8052, 0.3185, 0.8217], ["O", 0.9964, 0.6795, 0.6793], ["O", 0.4504, 0.73, 0.8159], ["Tm", 0.4985, 0.3191, 0.6537], ["O", 0.0066, 0.4838, 0.9653], ["O", 0.4146, 0.4959, 0.7379], ["O", 0.507, 0.5386, 0.9636], ["O", 0.8252, 0.9922, 0.925], ["Si", 0.846, 0.796, 0.7629], ["O", 0.4803, 0.0475, 0.9608], ["O", 0.5414, 0.1772, 0.7289], ["O", 0.799, 0.6605, 0.8489], ["Si", 0.5499, 0.7893, 0.6439], ["Si", 0.6861, 0.8893, 0.9052], ["Tm", 0.5803, 0.2772, 0.7805], ["Si", 0.5595, 0.5556, 0.7573], ["Si", 0.9575, 0.1215, 0.9466], ["O", 0.3977, 0.2945, 0.7017], ["Si", 0.4026, 0.1212, 0.9408], ["O", 0.1779, 0.5914, 0.721], ["O", 0.5061, 0.0124, 0.6255], ["O", 0.0046, 0.5261, 0.6303], ["Tm", 0.0428, 0.8894, 0.6985], ["O", 0.7842, 0.2641, 0.7863], ["O", 0.5192, 0.5783, 0.8473], ["Si", 0.6828, 0.1936, 0.7102], ["O", 0.0081, 0.8833, 0.9202], ["O", 0.3733, 0.7272, 0.7625], ["O", 0.3051, 0.4854, 0.687], ["O", 0.7968, 0.1541, 0.6273], ["Si", 0.9402, 0.3473, 0.8798], ["O", 0.7335, 0.3716, 0.9602], ["O", 0.1113, 0.8029, 0.8807], ["O", 0.1354, 0.8435, 0.966], ["Si", 0.0821, 0.6501, 0.8972], ["O", 0.389, 0.2071, 0.8132], ["O", 0.9511, 0.5939, 0.9221], ["Tm", 0.6751, 0.8591, 0.7048]]}, "structure_after_r2scan": {"lattice_angstrom": [[9.228, 5.328, 0.0], [-9.228, 5.328, 0.0], [0.0, 0.0, 46.294]], "sites_fractional": [["Si", 0.0004, 0.5016, 0.5939], ["Si", 0.1656, 0.8278, 0.5947], ["Si", 0.9991, 0.0033, 0.5916], ["Si", 0.1659, 0.3296, 0.5926], ["Si", 0.3462, 0.6712, 0.5924], ["Si", 0.3318, 0.1646, 0.5926], ["Si", 0.5009, 0.4932, 0.5922], ["Si", 0.6704, 0.8337, 0.5871], ["Si", 0.5007, 0.0022, 0.5905], ["Si", 0.6646, 0.3293, 0.592], ["Si", 0.8269, 0.665, 0.5935], ["Si", 0.8257, 0.1626, 0.5919], ["C", 0.1713, 0.6655, 0.5802], ["C", 0.3293, 0.9952, 0.5796], ["C", 0.1665, 0.166, 0.578], ["C", 0.3334, 0.498, 0.5799], ["C", 0.5027, 0.8366, 0.5768], ["C", 0.499, 0.3289, 0.5776], ["C", 0.6648, 0.6626, 0.5773], ["C", 0.8357, 0.003, 0.5769], ["C", 0.6658, 0.1661, 0.577], ["C", 0.8337, 0.5009, 0.5799], ["C", 0.999, 0.8323, 0.581], ["C", 0.9977, 0.3322, 0.5807], ["Si", 0.1679, 0.6666, 0.5385], ["Si", 0.332, 0.9988, 0.5382], ["Si", 0.1669, 0.1667, 0.5376], ["Si", 0.3331, 0.4993, 0.5382], ["Si", 0.4997, 0.8339, 0.5368], ["Si", 0.4997, 0.3324, 0.5376], ["Si", 0.6663, 0.6647, 0.5371], ["Si", 0.8343, 0.0015, 0.5368], ["Si", 0.6665, 0.1666, 0.5371], ["Si", 0.8332, 0.5003, 0.5384], ["Si", 1.0, 0.8331, 0.5386], ["Si", 0.9992, 0.3331, 0.5384], ["C", 0.1667, 0.5, 0.5241], ["C", 0.3333, 0.8333, 0.5241], ["C", 0.1667, 1.0, 0.5241], ["C", 0.3333, 0.3333, 0.5241], ["C", 0.5, 0.6667, 0.5241], ["C", 0.5, 0.1667, 0.5241], ["C", 0.6667, 0.5, 0.5241], ["C", 0.8333, 0.8333, 0.5241], ["C", 0.6667, 1.0, 0.5241], ["C", 0.8333, 0.3333, 0.5241], ["C", 0.0, 0.6667, 0.5241], ["C", 0.0, 0.1667, 0.5241], ["Si", 0.1667, 0.5, 0.4832], ["Si", 0.3333, 0.8333, 0.4832], ["Si", 0.1667, 1.0, 0.4832], ["Si", 0.3333, 0.3333, 0.4832], ["Si", 0.5, 0.6667, 0.4832], ["Si", 0.5, 0.1667, 0.4832], ["Si", 0.6667, 0.5, 0.4832], ["Si", 0.8333, 0.8333, 0.4832], ["Si", 0.6667, 1.0, 0.4832], ["Si", 0.8333, 0.3333, 0.4832], ["Si", 0.0, 0.6667, 0.4832], ["Si", 0.0, 0.1667, 0.4832], ["C", 0.1667, 0.6667, 0.4696], ["C", 0.3333, 0.0, 0.4696], ["C", 0.1667, 0.1667, 0.4696], ["C", 0.3333, 0.5, 0.4696], ["C", 0.5, 0.8333, 0.4696], ["C", 0.5, 0.3333, 0.4696], ["C", 0.6667, 0.6667, 0.4696], ["C", 0.8333, 0.0, 0.4696], ["C", 0.6667, 0.1667, 0.4696], ["C", 0.8333, 0.5, 0.4696], ["C", 0.0, 0.8333, 0.4696], ["C", 0.0, 0.3333, 0.4696], ["Si", 0.1667, 0.6667, 0.4288], ["Si", 0.3333, 0.0, 0.4288], ["Si", 0.1667, 0.1667, 0.4288], ["Si", 0.3333, 0.5, 0.4288], ["Si", 0.5, 0.8333, 0.4288], ["Si", 0.5, 0.3333, 0.4288], ["Si", 0.6667, 0.6667, 0.4288], ["Si", 0.8333, 0.0, 0.4288], ["Si", 0.6667, 0.1667, 0.4288], ["Si", 0.8333, 0.5, 0.4288], ["Si", 0.0, 0.8333, 0.4288], ["Si", 0.0, 0.3333, 0.4288], ["C", 1.0, 0.5, 0.4153], ["C", 0.1667, 0.8333, 0.4153], ["C", 0.0, 0.0, 0.4153], ["C", 0.1667, 0.3333, 0.4153], ["C", 0.3333, 0.6667, 0.4153], ["C", 0.3333, 0.1667, 0.4153], ["C", 0.5, 0.5, 0.4153], ["C", 0.6667, 0.8333, 0.4153], ["C", 0.5, 1.0, 0.4153], ["C", 0.6667, 0.3333, 0.4153], ["C", 0.8333, 0.6667, 0.4153], ["C", 0.8333, 0.1667, 0.4153], ["Si", 1.0, 0.5, 0.3744], ["Si", 0.1667, 0.8333, 0.3744], ["Si", 0.0, 0.0, 0.3744], ["Si", 0.1667, 0.3333, 0.3744], ["Si", 0.3333, 0.6667, 0.3744], ["Si", 0.3333, 0.1667, 0.3744], ["Si", 0.5, 0.5, 0.3744], ["Si", 0.6667, 0.8333, 0.3744], ["Si", 0.5, 1.0, 0.3744], ["Si", 0.6667, 0.3333, 0.3744], ["Si", 0.8333, 0.6667, 0.3744], ["Si", 0.8333, 0.1667, 0.3744], ["C", 0.1667, 0.6667, 0.3608], ["C", 0.3333, 0.0, 0.3608], ["C", 0.1667, 0.1667, 0.3608], ["C", 0.3333, 0.5, 0.3608], ["C", 0.5, 0.8333, 0.3608], ["C", 0.5, 0.3333, 0.3608], ["C", 0.6667, 0.6667, 0.3608], ["C", 0.8333, 0.0, 0.3608], ["C", 0.6667, 0.1667, 0.3608], ["C", 0.8333, 0.5, 0.3608], ["C", 0.0, 0.8333, 0.3608], ["C", 0.0, 0.3333, 0.3608], ["H", 0.1667, 0.6667, 0.3377], ["H", 0.3333, 0.0, 0.3377], ["H", 0.1667, 0.1667, 0.3377], ["H", 0.3333, 0.5, 0.3377], ["H", 0.5, 0.8333, 0.3377], ["H", 0.5, 0.3333, 0.3377], ["H", 0.6667, 0.6667, 0.3377], ["H", 0.8333, 0.0, 0.3377], ["H", 0.6667, 0.1667, 0.3377], ["H", 0.8333, 0.5, 0.3377], ["H", 0.0, 0.8333, 0.3377], ["H", 0.0, 0.3333, 0.3377], ["Si", 0.0029, 0.4977, 0.0001], ["Si", 0.163, 0.8341, 0.0011], ["Si", 0.9994, 0.0004, 0.0041], ["Si", 0.1534, 0.3216, 0.9993], ["Si", 0.336, 0.6683, 0.9994], ["Si", 0.3304, 0.1663, 0.9995], ["Si", 0.4989, 0.5032, 0.9985], ["Si", 0.6656, 0.8348, 0.0025], ["Si", 0.4968, 0.0081, 0.9971], ["Si", 0.6829, 0.3422, 0.9954], ["Si", 0.8327, 0.6704, 0.0014], ["Si", 0.8346, 0.1645, 0.9998], ["C", 0.1685, 0.668, 0.0122], ["C", 0.3317, 0.0009, 0.0132], ["C", 0.1681, 0.166, 0.0147], ["C", 0.3279, 0.4953, 0.0121], ["C", 0.4987, 0.8401, 0.0131], ["C", 0.5055, 0.3358, 0.0093], ["C", 0.6646, 0.6656, 0.0145], ["C", 0.8329, 0.0002, 0.015], ["C", 0.6677, 0.1696, 0.0109], ["C", 0.8374, 0.5045, 0.0128], ["C", 0.9987, 0.8337, 0.0156], ["C", 0.9964, 0.3319, 0.0147], ["Si", 0.1673, 0.6666, 0.054], ["Si", 0.3333, 0.9999, 0.0541], ["Si", 0.1675, 0.1669, 0.0549], ["Si", 0.3317, 0.4985, 0.0535], ["Si", 0.4993, 0.8354, 0.054], ["Si", 0.5019, 0.3341, 0.0529], ["Si", 0.666, 0.6658, 0.0547], ["Si", 0.833, 0.0002, 0.0552], ["Si", 0.6667, 0.1674, 0.0532], ["Si", 0.8334, 0.4999, 0.054], ["Si", 0.9997, 0.8332, 0.0555], ["Si", 0.9993, 0.333, 0.0546], ["C", 0.1667, 0.5, 0.0679], ["C", 0.3333, 0.8333, 0.0679], ["C", 0.1667, 1.0, 0.0679], ["C", 0.3333, 0.3333, 0.0679], ["C", 0.5, 0.6667, 0.0679], ["C", 0.5, 0.1667, 0.0679], ["C", 0.6667, 0.5, 0.0679], ["C", 0.8333, 0.8333, 0.0679], ["C", 0.6667, 1.0, 0.0679], ["C", 0.8333, 0.3333, 0.0679], ["C", 0.0, 0.6667, 0.0679], ["C", 0.0, 0.1667, 0.0679], ["Si", 0.1667, 0.5, 0.1088], ["Si", 0.3333, 0.8333, 0.1088], ["Si", 0.1667, 1.0, 0.1088], ["Si", 0.3333, 0.3333, 0.1088], ["Si", 0.5, 0.6667, 0.1088], ["Si", 0.5, 0.1667, 0.1088], ["Si", 0.6667, 0.5, 0.1088], ["Si", 0.8333, 0.8333, 0.1088], ["Si", 0.6667, 1.0, 0.1088], ["Si", 0.8333, 0.3333, 0.1088], ["Si", 0.0, 0.6667, 0.1088], ["Si", 0.0, 0.1667, 0.1088], ["C", 0.1667, 0.6667, 0.1224], ["C", 0.3333, 0.0, 0.1224], ["C", 0.1667, 0.1667, 0.1224], ["C", 0.3333, 0.5, 0.1224], ["C", 0.5, 0.8333, 0.1224], ["C", 0.5, 0.3333, 0.1224], ["C", 0.6667, 0.6667, 0.1224], ["C", 0.8333, 0.0, 0.1224], ["C", 0.6667, 0.1667, 0.1224], ["C", 0.8333, 0.5, 0.1224], ["C", 0.0, 0.8333, 0.1224], ["C", 0.0, 0.3333, 0.1224], ["Si", 0.1667, 0.6667, 0.1632], ["Si", 0.3333, 0.0, 0.1632], ["Si", 0.1667, 0.1667, 0.1632], ["Si", 0.3333, 0.5, 0.1632], ["Si", 0.5, 0.8333, 0.1632], ["Si", 0.5, 0.3333, 0.1632], ["Si", 0.6667, 0.6667, 0.1632], ["Si", 0.8333, 0.0, 0.1632], ["Si", 0.6667, 0.1667, 0.1632], ["Si", 0.8333, 0.5, 0.1632], ["Si", 0.0, 0.8333, 0.1632], ["Si", 0.0, 0.3333, 0.1632], ["C", 1.0, 0.5, 0.1766], ["C", 0.1667, 0.8333, 0.1766], ["C", 0.0, 0.0, 0.1766], ["C", 0.1667, 0.3333, 0.1766], ["C", 0.3333, 0.6667, 0.1766], ["C", 0.3333, 0.1667, 0.1766], ["C", 0.5, 0.5, 0.1766], ["C", 0.6667, 0.8333, 0.1766], ["C", 0.5, 1.0, 0.1766], ["C", 0.6667, 0.3333, 0.1766], ["C", 0.8333, 0.6667, 0.1766], ["C", 0.8333, 0.1667, 0.1766], ["Si", 1.0, 0.5, 0.2176], ["Si", 0.1667, 0.8333, 0.2176], ["Si", 0.0, 0.0, 0.2176], ["Si", 0.1667, 0.3333, 0.2176], ["Si", 0.3333, 0.6667, 0.2176], ["Si", 0.3333, 0.1667, 0.2176], ["Si", 0.5, 0.5, 0.2176], ["Si", 0.6667, 0.8333, 0.2176], ["Si", 0.5, 1.0, 0.2176], ["Si", 0.6667, 0.3333, 0.2176], ["Si", 0.8333, 0.6667, 0.2176], ["Si", 0.8333, 0.1667, 0.2176], ["C", 0.1667, 0.6667, 0.2312], ["C", 0.3333, 0.0, 0.2312], ["C", 0.1667, 0.1667, 0.2312], ["C", 0.3333, 0.5, 0.2312], ["C", 0.5, 0.8333, 0.2312], ["C", 0.5, 0.3333, 0.2312], ["C", 0.6667, 0.6667, 0.2312], ["C", 0.8333, 0.0, 0.2312], ["C", 0.6667, 0.1667, 0.2312], ["C", 0.8333, 0.5, 0.2312], ["C", 0.0, 0.8333, 0.2312], ["C", 0.0, 0.3333, 0.2312], ["H", 0.1667, 0.6667, 0.2543], ["H", 0.3333, 0.0, 0.2543], ["H", 0.1667, 0.1667, 0.2543], ["H", 0.3333, 0.5, 0.2543], ["H", 0.5, 0.8333, 0.2543], ["H", 0.5, 0.3333, 0.2543], ["H", 0.6667, 0.6667, 0.2543], ["H", 0.8333, 0.0, 0.2543], ["H", 0.6667, 0.1667, 0.2543], ["H", 0.8333, 0.5, 0.2543], ["H", 0.0, 0.8333, 0.2543], ["H", 0.0, 0.3333, 0.2543], ["Si", 0.5132, 0.6858, 0.952], ["Si", 0.1571, 0.2169, 0.8918], ["O", 0.0224, 0.509, 0.8737], ["O", 0.6193, 0.9285, 0.664], ["O", 0.6172, 0.9596, 0.8895], ["O", 0.6882, 0.7145, 0.7493], ["O", 0.0467, 0.1954, 0.7955], ["O", 0.9367, 0.7446, 0.7361], ["O", 0.2381, 0.6797, 0.9078], ["O", 0.8309, 0.6808, 0.7918], ["Si", 0.4676, 0.1501, 0.8403], ["Si", 0.4883, 0.3415, 0.8939], ["O", 0.0637, 0.2801, 0.8764], ["Tm", 0.3972, 0.873, 0.8878], ["O", 0.3805, 0.9958, 0.8553], ["O", 0.9805, 0.2027, 0.6734], ["Si", 0.1595, 0.7762, 0.794], ["O", 0.365, 0.6777, 0.9644], ["O", 0.8116, 0.6668, 0.6291], ["O", 0.5062, 0.2746, 0.8644], ["O", 0.218, 0.6379, 0.6674], ["Si", 0.0467, 0.1506, 0.6997], ["O", 0.9861, 0.984, 0.9672], ["O", 0.8185, 0.2585, 0.8566], ["O", 0.6087, 0.9409, 0.7817], ["O", 0.587, 0.6757, 0.665], ["O", 0.1619, 0.4415, 0.7715], ["Si", 0.3898, 0.1451, 0.7247], ["O", 0.2684, 0.9952, 0.7128], ["O", 0.6525, 0.8205, 0.9678], ["O", 0.9164, 0.9448, 0.7719], ["Si", 0.0932, 0.6555, 0.6516], ["O", 0.5164, 0.5087, 0.7907], ["O", 0.3989, 0.6988, 0.6273], ["O", 0.9402, 0.0039, 0.7156], ["O", 0.8495, 0.6974, 0.9659], ["O", 0.1389, 0.111, 0.6746], ["Si", 0.1411, 0.937, 0.897], ["O", 0.8231, 0.3375, 0.7169], ["O", 0.7861, 0.4429, 0.8151], ["O", 0.1563, 0.8016, 0.6307], ["Si", 0.9921, 0.8372, 0.9532], ["O", 0.2965, 0.9907, 0.916], ["O", 0.0481, 0.6906, 0.8206], ["O", 0.3307, 0.8427, 0.8015], ["O", 0.4503, 0.7422, 0.7024], ["Tm", 0.1918, 0.1116, 0.7877], ["O", 0.5479, 0.7336, 0.9192], ["O", 0.6429, 0.1682, 0.6759], ["Si", 0.4447, 0.5482, 0.8185], ["O", 0.5109, 0.4817, 0.6267], ["O", 0.6825, 0.8381, 0.6218], ["O", 0.6561, 0.3099, 0.6266], ["Si", 0.8734, 0.6172, 0.8199], ["O", 0.6866, 0.5043, 0.6773], ["O", 0.6168, 0.1852, 0.8236], ["O", 0.1015, 0.2643, 0.9671], ["O", 0.0863, 0.1632, 0.9225], ["Tm", 0.8303, 0.5331, 0.7127], ["Si", 0.0696, 0.1653, 0.6476], ["Si", 0.213, 0.5924, 0.7554], ["O", 0.1465, 0.0669, 0.8779], ["O", 0.2735, 0.4245, 0.8203], ["Si", 0.8849, 0.43, 0.9398], ["O", 0.8891, 0.3196, 0.9149], ["O", 0.1571, 0.31, 0.6284], ["O", 0.1668, 0.2611, 0.7228], ["Si", 0.676, 0.6278, 0.8683], ["O", 0.8386, 0.1424, 0.9649], ["O", 0.3159, 0.1523, 0.964], ["Tm", 0.8218, 0.0794, 0.7683], ["O", 0.3298, 0.3316, 0.8943], ["O", 0.8309, 0.7873, 0.6814], ["O", 0.5023, 0.2508, 0.9214], ["O", 0.6215, 0.5085, 0.8946], ["O", 0.3279, 0.1657, 0.6272], ["O", 0.9927, 0.025, 0.627], ["O", 0.7237, 0.0556, 0.7225], ["Si", 0.7313, 0.6538, 0.6598], ["Si", 0.6522, 0.082, 0.6473], ["O", 0.3663, 0.1926, 0.7564], ["O", 0.7339, 0.7894, 0.8807], ["Si", 0.333, 0.3763, 0.7125], ["Si", 0.4554, 0.8084, 0.7898], ["Si", 0.1163, 0.3651, 0.8031], ["O", 0.0, 0.3913, 0.8195], ["O", 0.6596, 0.4551, 0.7505], ["Si", 0.2969, 0.6103, 0.6942], ["O", 0.1313, 0.901, 0.7836], ["O", 0.1177, 0.6598, 0.7677], ["Si", 0.8134, 0.3024, 0.8218], ["O", 0.0031, 0.6696, 0.6788], ["O", 0.4664, 0.708, 0.8151], ["Tm", 0.5011, 0.3161, 0.6528], ["O", 0.0069, 0.4813, 0.9652], ["O", 0.4327, 0.4866, 0.7371], ["O", 0.5062, 0.5357, 0.9633], ["O", 0.8277, 0.9862, 0.9245], ["Si", 0.8641, 0.7821, 0.7635], ["O", 0.4806, 0.037, 0.9611], ["O", 0.5507, 0.1614, 0.7293], ["O", 0.8127, 0.6447, 0.8498], ["Si", 0.5518, 0.7768, 0.6443], ["Si", 0.693, 0.8793, 0.9042], ["Tm", 0.585, 0.2615, 0.781], ["Si", 0.5742, 0.5417, 0.7575], ["Si", 0.9596, 0.1165, 0.9465], ["O", 0.409, 0.2799, 0.702], ["Si", 0.4032, 0.1095, 0.9411], ["O", 0.1839, 0.5624, 0.7213], ["O", 0.5113, 0.0115, 0.6262], ["O", 0.0062, 0.5187, 0.6296], ["Tm", 0.0517, 0.8791, 0.6981], ["O", 0.7884, 0.2417, 0.787], ["O", 0.5338, 0.5595, 0.8473], ["Si", 0.6919, 0.1795, 0.7105], ["O", 0.0092, 0.8734, 0.92], ["O", 0.3828, 0.7025, 0.762], ["O", 0.3145, 0.466, 0.6865], ["O", 0.7987, 0.1475, 0.6276], ["Si", 0.9462, 0.3368, 0.8802], ["O", 0.7338, 0.3647, 0.9601], ["O", 0.1126, 0.7913, 0.8807], ["O", 0.1357, 0.8399, 0.9661], ["Si", 0.0804, 0.6379, 0.8971], ["O", 0.3883, 0.1797, 0.8127], ["O", 0.9468, 0.5823, 0.9212], ["Tm", 0.6781, 0.8433, 0.7053]]}, "definitions": "The barrier for holes is the channel's valence edge less the insulator's, and that for electrons is the insulator's conduction edge less the channel's. By our own rule, the glass's valence edge passes over one filled level for every 20 anions, which in oxides usually puts it 0.2 to 0.7 eV under the highest, and with nitrogen can put it further. Its conduction edge passes over up to as many empty levels that are spread over fewer than ten atoms.", "run_times": ["r²SCAN and HSE06 on the channel's crystal in our DFT code (8 atoms): 8 s on 16 vCPUs (Intel Xeon).", "melt, quench and vibrations of the glass with PET-MAD, 6 runs (116 atoms): 1,670 to 2,416 s each on 4 vCPUs (AMD EPYC, Intel Xeon).", "r²SCAN relaxation of the glass in our DFT code, 6 runs (116 atoms): 146 to 759 s each on 16 vCPUs (AMD EPYC, Intel Xeon).", "levels of the glass in our DFT code, once with HSE06 and twice with dielectric-dependent PBE0, 6 runs (116 atoms): 254 to 1,258 s each on 16 vCPUs (AMD EPYC, Intel Xeon).", "melt and quench of the insulator on the channel with PET-MAD, 10 runs (296 atoms): 1,083 to 3,422 s each on 16 vCPUs (AMD EPYC).", "r²SCAN relaxation of the stack in our DFT code, 10 runs (392 atoms): 172 to 1,094 s each on 16 vCPUs (AMD EPYC, Intel Xeon)."]}